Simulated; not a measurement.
{"formula": "NaMgF3", "space_group": "Pnma", "property": "the elastic constants, and the bulk, shear and Young's moduli", "method": {"name": "small strains, starting from the crystal as relaxed in rev-vdW-DF2", "program": "VASP 6.6.1", "run_in": "rev-vdW-DF2", "as_run": ["VASP strained the relaxed crystal, in rev-vdW-DF2."], "in_general": "The cell is strained slightly along each independent direction, its atoms are relaxed, and the elastic constants are read from the stresses, in the ground state's own method and magnetic order. The moduli are Hill's means for a dense polycrystal at 0 K. They say how a perfect crystal gives at first, and nothing of when it yields or breaks. Our DFT code, VASP or ABINIT gives the forces and stresses, and our own scripts fit the constants to them. Outside our DFT code they also relax the atoms, and they correct VASP's stress for its cutoff."}, "notes": ["VASP strained the relaxed crystal, in rev-vdW-DF2."], "structure": {"cell": {"a": 5.533, "b": 7.699, "c": 5.373}, "sites": [["Na", "4c", 0.0504, 0.25, 0.4867], ["Mg", "4a", 0, 0, 0], ["F", "4c", 0.4687, 0.25, 0.5952], ["F", "8d", 0.2044, 0.5499, 0.7014]], "relaxed_in": "rev-vdW-DF2", "starting_structure": "a measured one from the Crystallography Open Database"}, "values": {"bulk_modulus_in_GPa": 71, "shear_modulus_in_GPa": 43, "Young's_modulus_in_GPa": 108}, "notes_on_the_results": {"notes": ["Elastic constants in GPa (atoms relaxed under strains of about 1%, x along a and y in the plane of a and b): C₁₁ = 137, C₁₂ = 40.3, C₁₃ = 49.5, C₂₂ = 133, C₂₃ = 35.6, C₃₃ = 119, C₄₄ = 39.1, C₅₅ = 45.9, C₆₆ = 44.3.", "A polycrystal, by Hill's mean: bulk modulus 71.0 GPa, shear modulus 43.3 GPa, Young's modulus 108 GPa, Poisson's ratio 0.25."]}, "run_times": {"this_calculation": ["The learned potential PET-OMat, finite-difference Hessian to precondition DFT's relaxation, 7 runs (20 atoms): 8 to 16 s each on 4 vCPUs (AMD EPYC), summing to 1.7 min.", "VASP, rev-vdW-DF2 relaxation in a fixed cell for the elastic constants, 7 runs (20 atoms, 90 k-points): from 2.5 min to 4.6 min (both of those: 2 steps) on 32 vCPUs, summing to 23 min.", "Together these used 13 vCPU-hours."]}}